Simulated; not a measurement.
{"formula": "BaGa2O3S", "space_group": "Imm2", "property": "spontaneous polarisation and its reversal", "method": {"name": "r²SCAN, by the Berry phase along a path from a relaxed non-polar structure, at 0 K", "program": "The DFT code, with our own scripts for that structure, the path, the branch and the barrier", "known_error": "In our tests on 22 ferroelectric phases, the polarisation at 0 K was typically 28% from the one measured at finite temperature and usually too high, by half or more in all five with barriers under 5 meV per atom. At worst it was 6.6 times the measured one in SrBi₂Ta₂O₉ and 3.5 times in Sn₂P₂S₆, or 1.9 and 2.3 times other published values, which we took up only after seeing those misses. No measurement tests the barrier or the field."}, "notes": ["The polarisation is the change from the reference, a non-polar structure halfway to the reversed crystal, on the one branch that the Berry phase follows over 7 points of a path from there to the crystal, which are interpolated and not relaxed. It is the charge that this route carries, and one that moves other atoms, or turns whole molecules, can give another size or the opposite sign.", "The reference was relaxed with its symmetry held, and is given with its own axes, origin and order of sites.", "The shifts of the crystal's sites run from the reference to the crystal, and are measured from the mean of the O atoms.", "The reference is the top of the path. Another route could be easier.", "Of six far references that were found, DFT was given only the two that a learned potential, PET-OMat, chose after relaxing each itself. No value here is the potential's.", "References were sought only in the crystal's primitive cell. An antipolar order that needs a larger cell wasn't tried, and could lie far lower, even below the crystal.", "Beside a near reference, a far one is taken for the top of the polar well only where a firm path with a low barrier leads to it.", "The remaining notes are on the crystal's structure and ground state.", "The gap in r²SCAN is typically 20 to 30% too narrow, by our tests."], "caution": "Some of these results are doubtful; see the notes after them.", "values": {"spontaneous_polarisation_μC_per_cm2": 70.4, "switching_barrier_upper_bound_meV_per_atom": 209, "polar_well_depth_upper_bound_meV_per_atom": 209, "ideal_switching_field_upper_bound_MV_per_cm": 83.5, "its_components_along_the_axes_μC_per_cm2": {"c": 70.4}, "quanta_between_branches_μC_per_cm2": {"c": 36.1}, "shifts_along_the_polarisation_Å": {"Ba1": 0.87, "Ba2": -0.08, "Ga": 0.8, "O1": 0.26, "O2": -0.13, "S": -0.06}, "reference_band_gap_eV": 2.31, "reference_energy_above_the_crystal_meV_per_atom": 209, "reference_structure": {"space_group": "Immm", "cell": {"a": 4.131, "b": 9.659, "c": 12.184}, "sites": [["Ba", "2a", 0, 0, 0], ["Ba", "2d", 0.5, 0, 0.5], ["Ga", "8l", 0, 0.1859, 0.319], ["O", "4i", 0, 0, 0.3476], ["O", "8l", 0, 0.2857, 0.19], ["S", "4h", 0, 0.2753, 0.5]]}}, "structure": {"cell": {"a": 8.957, "b": 9.911, "c": 5.509}, "sites": [["Ba", "2a", 0, 0, 0], ["Ba", "2b", 0, 0.5, 0.3278], ["Ga", "8e", 0.1951, 0.1879, 0.4879], ["O", "4d", 0, 0.2017, 0.3883], ["O", "8e", 0.2176, 0.1717, 0.8188], ["S", "4c", 0.304, 0, 0.3303]], "relaxed_in": "r²SCAN", "starting_structure": "a calculated one, made by putting other elements into a structure from the Materials Project or the Crystallography Open Database and relaxing it with the learned potential PET-OMat"}, "ground_state": {"method": "r²SCAN", "program": "dft", "energy_above_hull_meV_per_atom": 14, "magnetic_order": "none"}, "notes_on_the_results": {"notes": ["The ideal field comes from the path's steepest slope of the energy against the polarisation, with the whole crystal turning over at once. That is 3.1 times the path's mean slope, against 1.5 in a simple double well. Much of it may therefore arise because the points between the ends aren't relaxed. Real crystals switch at far lower fields, by moving the walls between domains, if they don't break down first.", "The path has a gap at every point that was calculated.", "The search went on to far references, which take a large shear, or a shift of over 1.2 Å for some atom or 0.56 Å as a root mean square. Their paths' values are printed only for comparison, since a real crystal may well not switch by so long a route.", "A far one, in space group Imma, lies 215 meV per atom above the crystal. Its unrelaxed path's barrier is 215 meV per atom, and it carries 1.7 μC/cm².", "A far one, in space group F222, lies 77.0 meV per atom above the crystal. Its unrelaxed path's barrier is 758 meV per atom, and it carries 55.9 μC/cm²."]}, "run_times": {"this_property": ["r²SCAN relaxation, 5 runs (14 atoms): from 12 s (40 k-points, 2 steps) to 36 s (45 k-points, 12 steps) on 4 vCPUs (AMD EPYC), summing to 1.8 min.", "r²SCAN single point, 3 runs (14 atoms, 160 k-points): 18 to 22 s each on 4 vCPUs (AMD EPYC), summing to 59 s.", "r²SCAN single point with band energies (14 atoms, 40 k-points, bands at 72 k-points): 9 s on 16 vCPUs (AMD EPYC).", "r²SCAN single point with band energies, 5 runs (14 atoms): from 10 s (45 k-points, bands at 8 k-points) to 24 s (45 k-points, bands at 57 k-points) on 4 vCPUs (AMD EPYC), summing to 76 s.", "r²SCAN single point with Berry-phase polarisation, 27 runs (14 atoms): from 23 s (5×5×5 k-mesh) to 38 s (6×6×6 k-mesh) on 4 vCPUs (AMD EPYC), summing to 15 min.", "The learned potential PET-OMat, screening of polarisation-switching paths (14 atoms, 6 paths): 19 s on 4 vCPUs (Intel Xeon).", "Together these used 80 vCPU-minutes."]}}